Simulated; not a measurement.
{"formula": "FeB4", "space_group": "P6_3/mmc", "property": "Bader charges", "method": {"name": "r²SCAN, with Bader's analysis of the density", "program": "our DFT code", "known_error": "In our tests on over 100 crystals, our DFT code's and VASP's mean charges of an element differed by 0.01 e in the median, and by about 0.3 e at most, in perchlorates, where our DFT code's match a calculation with all the electrons."}, "notes": ["A Bader charge is not an oxidation state: in a salt it's usually smaller, and in an alloy it also counts how the atoms share the space.", "Our own script averages the atoms' charges, and gives any maximum of the density on a bond between two like atoms of a non-metal or metalloid to those atoms.", "Electrons between the atoms, as in an electride, count as an atom's unless the density has a maximum there.", "The remaining notes are on the crystal's structure and ground state.", "r²SCAN puts the magnetic metals Cr, Fe and Co too low in energy beside many of their compounds, so one that has been made can seem unstable, most of all where that element is among its competing phases.", "r²SCAN can give a metal moments that are too large, or that the real one lacks, and can choose the wrong order."], "caution": "The crystal's structure or ground state is in some doubt; see the notes after the results.", "structure": {"cell": {"a": 2.868, "c": 10.037}, "sites": [["Fe", "2c", "1/3", "2/3", 0.25], ["B", "4f", "1/3", "2/3", 0.0437], ["B", "4f", "1/3", "2/3", 0.6246]], "relaxed_in": "r²SCAN", "starting_structure": "a calculated one from the Open Quantum Materials Database"}, "values": {"mean_charges_e": {"Fe": 0.41, "B": -0.1}, "mean_basin_volumes_Å3": {"Fe": 9.2, "B": 6.6}}, "ground_state": {"method": "r²SCAN", "program": "our DFT code", "energy_above_hull_meV_per_atom": 52, "magnetic_order": "ferromagnetic"}, "notes_on_the_results": {"notes": ["The remaining notes are on the crystal's structure and ground state.", "Another structure of this formula, a measured one (COD 1512396) in space group Pnnm, lies 38 meV per atom below the crystal."]}, "run_times": {"this_property": ["Our DFT code, r²SCAN single point with Bader charges (10 atoms, 1,734 k-points, spin-polarised): 50 s on 4 vCPUs (AMD EPYC)."]}}